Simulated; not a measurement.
{"material": "amorphous C₆₂H₃₈ at 2.110 g/cm³", "family": "covalent amorphous films", "design": {"base": "C", "second": "H", "second_percent": 38, "third": null, "third_percent": 0, "fourth": null, "fourth_percent": 0, "packing": 82}, "nominal_atomic_percent": {"C": 62.0, "H": 38.0}, "method": "One cell of this glass, which learned potentials quenched from the melt and DFT then relaxed. One cell's values scatter about the glass's. Springs hindered gas molecules from forming while it was hot, and where there is Si they also hinder any O from bonding to C or H. The density is an input. So fast a quench leaves far more dangling bonds than a real film has, and the composition may really crystallise or unmix. VASP then calculated the cells in r²SCAN+rVV10 at one k-point, without spin. A cell counts as relaxed if no force is over 0.15 eV/Å. A learned potential proposes how the ions follow a strain or a field, and directions in which it slides are pinned. That can leave one cell's modulus a fifth too high. The moduli are Voigt's averages, an upper bound. Neighbours are counted within 0.4 Å of the sum of their covalent radii but not across four-membered rings, and their means are over the atoms other than hydrogen. The mean bond length averages each kind of bond's median, and leaves out bonds to hydrogen. The formation energy is from the elements' crystals and molecules, whose runs had their own cutoff and k-meshes, with no correction. The electrons' responses are plain r²SCAN's. The spectrum is of independent electrons on a finer mesh, with the empty bands raised by HSE06's shift. The index is at 633 nm, from ε∞ in a finite field, with that spectrum's dispersion. A defect's absorption can pull a cell's index below √ε∞.", "check_against_measurements": {"summary": "Against measurements on deposited films, at their measured densities, this method's mean error, and its root-mean-square error in a change, were: Young's modulus 15% high and 31% (9 cases, and 4 with no value); index 31% high and 76% (10 cases, and 7 with no value); dielectric constant κ 4% low and 23% (13 cases, and 1 with no value). Over amorphous materials of all sorts, they were 1% high and 2% for 50 bond lengths, and 1% high and 13% for 53 coordination numbers. The index did no better than predicting no change. No formation energy or thermal conductivity was compared.", "properties": {"Young's modulus": {"bar": "missed, with an error in a change of 31%, against a bar of 22% and 143% for predicting no change", "least_change_taken_as_resolved": "37%"}, "dielectric constant κ": {"bar": "missed, with an error in a change of 23%, against a bar of 15% and 40% for predicting no change", "least_change_taken_as_resolved": "27%"}, "mean bond length": {"bar": "missed, with an error in a change of 2.7% among films, against a bar of 2% and 22% for predicting no change", "least_change_taken_as_resolved": "4%"}, "mean coordination number": {"bar": "missed, with an error in a change of 13% (15% among films), against a bar of 10% and 69% for predicting no change", "least_change_taken_as_resolved": "17%"}}, "failed": {"refractive index": "an error in a change of 76%, against a bar of 3.5% and 18% for predicting no change"}}, "atoms_in_the_cell": {"C": 85, "H": 52}, "density_g_per_cm3": 2.11, "youngs_modulus_gpa": 215.204, "mean_coordination": 3.482, "mean_bond_length_angstrom": 1.469, "formation_energy_ev_per_atom": 0.178, "pressure_gpa": 13.019, "bulk_modulus_gpa": 159.852, "shear_modulus_gpa": 84.353, "failures": [], "structure_from_the_learned_potential": {"cubic_cell_side_angstrom": 9.453, "positions_angstrom": {"C": [[6.26, 0.182, 1.734], [4.499, 9.198, 0.139], [1.027, 8.123, 0.51], [0.192, 2.048, 7.852], [7.627, 0.096, 4.432], [4.978, 5.529, 8.644], [9.163, 4.106, 5.097], [1.909, 4.616, 6.255], [3.194, 6.893, 4.045], [4.134, 6.706, 8.87], [6.961, 4.4, 3.798], [5.758, 0.702, 5.879], [0.237, 3.211, 4.014], [8.642, 7.392, 8.745], [5.02, 3.65, 2.216], [4.801, 8.041, 8.643], [0.449, 9.407, 5.894], [5.944, 3.324, 3.356], [0.135, 8.107, 1.659], [1.057, 3.773, 3.102], [7.379, 2.372, 5.212], [8.082, 1.444, 4.509], [6.334, 8.131, 9.121], [3.006, 9.432, 2.179], [8.808, 6.902, 1.617], [0.619, 7.697, 8.743], [1.792, 6.201, 3.988], [6.845, 6.852, 4.624], [2.041, 3.773, 1.015], [1.023, 6.841, 6.436], [8.222, 6.351, 2.734], [5.374, 8.609, 2.362], [6.175, 7.809, 5.379], [3.754, 2.606, 7.341], [1.355, 3.04, 1.946], [5.205, 2.623, 4.455], [4.924, 0.39, 6.931], [8.302, 8.612, 3.646], [9.184, 1.887, 3.749], [0.586, 0.685, 8.177], [2.65, 4.809, 7.645], [6.701, 1.266, 9.029], [8.696, 2.742, 8.78], [3.806, 2.235, 4.276], [3.152, 8.332, 4.435], [1.25, 1.628, 1.976], [6.541, 9.172, 5.248], [4.442, 6.239, 6.368], [7.57, 8.082, 8.3], [0.532, 3.999, 6.408], [7.717, 4.954, 2.617], [5.47, 4.27, 9.171], [5.179, 7.514, 6.334], [3.442, 6.071, 5.27], [2.671, 3.031, 9.438], [2.996, 1.688, 0.352], [4.854, 8.481, 7.25], [7.688, 3.796, 5.121], [6.008, 2.013, 5.351], [6.464, 5.273, 8.515], [6.93, 4.884, 1.368], [1.915, 4.989, 3.074], [6.344, 5.462, 4.664], [0.746, 2.628, 6.808], [0.283, 1.01, 2.79], [7.859, 7.248, 3.74], [1.947, 5.946, 5.569], [5.803, 4.202, 1.127], [4.171, 1.332, 7.74], [7.174, 5.386, 7.174], [3.031, 3.454, 8.158], [1.459, 7.853, 7.519], [9.308, 9.042, 2.698], [7.939, 1.821, 0.267], [3.892, 5.79, 7.673], [8.388, 6.436, 0.329], [7.352, 5.565, 0.221], [2.402, 1.056, 1.471], [4.097, 8.669, 1.529], [3.816, 0.906, 9.014], [2.17, 5.177, 1.55], [6.721, 4.653, 5.954], [1.304, 9.342, 7.096], [6.061, 0.079, 0.261], [2.62, 9.248, 3.451]], "H": [[1.502, 2.108, 6.245], [4.044, 2.981, 6.381], [6.941, 1.08, 7.987], [5.903, 3.99, 6.223], [7.659, 8.814, 7.513], [7.645, 2.379, 1.153], [3.169, 5.563, 1.389], [5.165, 3.399, 8.632], [5.922, 1.171, 2.046], [5.806, 7.609, 2.331], [3.498, 1.514, 5.025], [7.189, 6.442, 6.939], [7.301, 0.099, 1.988], [6.411, 7.439, 0.494], [3.683, 1.785, 3.302], [5.123, 5.449, 6.179], [0.021, 4.488, 7.224], [0.289, 7.285, 5.781], [0.428, 6.136, 7.001], [3.844, 6.704, 3.192], [4.468, 2.766, 1.908], [7.967, 3.303, 8.197], [1.149, 0.708, 9.099], [2.605, 8.425, 5.364], [3.323, 6.684, 0.12], [2.497, 7.698, 7.794], [3.648, 5.064, 4.894], [1.465, 5.882, 1.108], [8.205, 5.168, 7.381], [6.617, 2.548, 2.962], [2.021, 8.515, 0.576], [9.254, 3.489, 9.353], [9.134, 0.158, 8.435], [5.287, 5.488, 4.438], [0.299, 0.964, 5.594], [1.912, 5.231, 8.334], [4.274, 4.381, 2.532], [8.581, 1.022, 0.617], [3.727, 7.656, 1.422], [9.269, 5.135, 4.75], [2.871, 4.552, 3.388], [0.97, 6.857, 3.725], [4.155, 8.651, 4.712], [5.189, 8.848, 3.394], [8.924, 9.015, 6.141], [2.289, 0.311, 6.907], [8.583, 4.322, 2.389], [0.815, 8.853, 5.046], [3.099, 3.059, 4.299], [5.984, 2.068, 9.008], [2.485, 3.898, 5.685], [1.943, 0.521, 3.852]]}}, "structure_relaxed_by_dft": {"cubic_cell_side_angstrom": 9.453, "positions_angstrom": {"C": [[6.26, 0.139, 1.748], [4.519, 9.177, 0.123], [1.04, 8.093, 0.492], [0.162, 2.092, 7.954], [7.626, 0.08, 4.397], [4.969, 5.513, 8.661], [9.175, 4.103, 5.1], [1.889, 4.623, 6.282], [3.209, 6.881, 4.04], [4.126, 6.702, 8.849], [6.966, 4.383, 3.779], [5.766, 0.706, 5.863], [0.286, 3.194, 4.034], [8.668, 7.358, 8.716], [5.018, 3.678, 2.198], [4.828, 8.019, 8.624], [0.197, 9.428, 6.06], [5.938, 3.321, 3.332], [0.142, 8.093, 1.645], [1.091, 3.749, 3.109], [7.379, 2.362, 5.156], [8.087, 1.432, 4.47], [6.352, 8.11, 9.112], [3.046, 9.399, 2.166], [8.836, 6.863, 1.611], [0.649, 7.651, 8.716], [1.813, 6.172, 3.971], [6.85, 6.839, 4.601], [2.088, 3.754, 1.021], [1.106, 6.966, 6.282], [8.26, 6.319, 2.728], [5.394, 8.518, 2.328], [6.174, 7.806, 5.352], [3.749, 2.598, 7.326], [1.416, 3.008, 1.962], [5.194, 2.609, 4.416], [4.946, 0.387, 6.913], [8.322, 8.587, 3.639], [9.232, 1.855, 3.763], [0.536, 0.71, 8.283], [2.647, 4.813, 7.656], [6.735, 1.26, 9.061], [8.689, 2.8, 8.903], [3.776, 2.253, 4.278], [3.167, 8.322, 4.445], [1.301, 1.605, 1.989], [6.552, 9.164, 5.221], [4.457, 6.219, 6.363], [7.595, 8.067, 8.296], [0.498, 4.032, 6.447], [7.736, 4.921, 2.598], [5.502, 4.241, 9.133], [5.169, 7.509, 6.306], [3.462, 6.039, 5.26], [2.681, 3.016, 9.43], [3.019, 1.672, 0.347], [4.862, 8.466, 7.232], [7.693, 3.796, 5.085], [6.003, 2.009, 5.313], [6.47, 5.246, 8.501], [6.957, 4.853, 1.347], [1.948, 4.97, 3.063], [6.334, 5.448, 4.636], [0.664, 2.651, 6.866], [0.316, 0.987, 2.809], [7.886, 7.224, 3.74], [1.976, 5.925, 5.557], [5.826, 4.189, 1.102], [4.181, 1.32, 7.728], [7.149, 5.396, 7.153], [3.031, 3.445, 8.146], [1.481, 7.873, 7.496], [9.33, 9.017, 2.691], [7.928, 1.847, 0.357], [3.896, 5.78, 7.667], [8.43, 6.389, 0.304], [7.388, 5.534, 0.195], [2.439, 1.029, 1.464], [4.113, 8.62, 1.503], [3.831, 0.883, 9.001], [2.196, 5.166, 1.542], [6.723, 4.634, 5.933], [1.197, 9.378, 7.16], [6.075, 0.06, 0.266], [2.667, 9.242, 3.443]], "H": [[1.328, 2.08, 6.225], [4.037, 2.963, 6.359], [7.043, 1.063, 8.034], [5.902, 3.97, 6.196], [7.682, 8.807, 7.514], [7.599, 2.373, 1.253], [3.192, 5.568, 1.376], [5.179, 3.374, 8.596], [5.866, 1.108, 2.078], [5.838, 7.525, 2.227], [3.512, 1.453, 4.967], [7.102, 6.453, 6.917], [7.299, 0.096, 2.019], [6.429, 7.41, 0.48], [3.541, 1.945, 3.271], [5.153, 5.449, 6.18], [0.005, 4.577, 7.241], [0.775, 7.606, 5.486], [0.188, 6.438, 6.561], [3.87, 6.712, 3.185], [4.436, 2.809, 1.895], [7.965, 3.377, 8.324], [1.116, 0.725, 9.193], [2.596, 8.435, 5.361], [3.307, 6.712, 0.092], [2.533, 7.783, 7.755], [3.679, 5.034, 4.88], [1.474, 5.852, 1.095], [8.198, 5.259, 7.349], [6.608, 2.538, 2.931], [2.033, 8.494, 0.569], [9.253, 3.527, 0.041], [9.075, 0.194, 8.552], [5.278, 5.484, 4.404], [9.104, 0.893, 6.134], [1.913, 5.239, 8.354], [4.304, 4.444, 2.507], [8.586, 1.057, 0.708], [3.715, 7.615, 1.387], [9.283, 5.127, 4.733], [2.899, 4.522, 3.382], [0.975, 6.813, 3.711], [4.165, 8.644, 4.738], [5.212, 8.679, 3.376], [8.93, 8.624, 6.156], [2.14, 0.395, 6.873], [8.602, 4.281, 2.389], [0.639, 9.369, 5.073], [3.103, 3.083, 4.487], [5.999, 2.047, 8.987], [2.449, 3.881, 5.719], [1.996, 0.526, 3.841]]}}, "run_times": ["melt and quenches on learned NEPs in LAMMPS, and an anneal on PET-MAD-S 1.6, 6 runs (136 to 137 atoms): 8,337 to 12,046 s each on 4 vCPUs (AMD EPYC).", "r²SCAN+rVV10 relaxation in VASP, 6 runs (136 to 137 atoms): 287 to 2,231 s each on 16 vCPUs (AMD EPYC, Intel Xeon).", "r²SCAN response to a field in VASP, with no result, 3 runs: 66 to 5,298 s each on 16 vCPUs (AMD EPYC).", "r²SCAN+rVV10 elastic constants in VASP, 6 runs (136 to 137 atoms): 606 to 1,582 s each on 16 vCPUs (AMD EPYC).", "HSE06 levels in VASP, 4 runs (136 to 137 atoms): 56 to 141 s each on 16 vCPUs (AMD EPYC, Intel Xeon).", "r²SCAN optical spectrum in VASP, 4 runs (136 to 137 atoms): 307 to 1,002 s each on 16 vCPUs (AMD EPYC).", "r²SCAN response to a field in VASP (137 atoms): 1,262 s on 16 vCPUs (AMD EPYC).", "r²SCAN+rVV10 force constants in VASP (137 atoms): 1,347 s on 16 vCPUs (AMD EPYC)."]}